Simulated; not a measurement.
{"formula": "Li4FeCrO6", "space_group": "P1", "property": "magnetic ground state among collinear orders", "method": {"name": "r²SCAN+U (U = 2.5 eV on Fe and 1 eV on Cr)", "program": "dft", "known_error": "On oxides and halides with a U in our tests, it told rightly whether a magnet has a net moment or is an antiferromagnet in 158 of 184, missed measured ordered moments by 0.3 μB on average, and gave an order to 10 of 11 that really have none. Its competing phases and elements may have used any of our builds. Put on one zero, their energies agreed within 0.13 meV per atom in nine of ten, but about one magnetic run in fifty ended in another state."}, "notes": ["The moments are spins alone, and a site's is that within a sphere whose radius is about 0.4 of its atom's shortest bond.", "A label such as O6 counts that element's sites, in the structure's order.", "In our tests on oxides, the gap in r²SCAN with a U missed measured ones by 0.5 eV on average, and was about as often too wide as too narrow.", "With a U, an order of the d orbitals can distort a crystal far more than it really does."], "caution": "Some of these results are doubtful; see the notes after them.", "values": {"magnetic_order": "antiferromagnetic", "kind_of_order_is_decided_in_this_method": true, "net_moment_μB_per_formula_unit": 0.0, "site_moments_μB": {"Fe": [3.32, -3.32], "Cr": [1.59, -1.59], "O6": [0.15, -0.15], "O2": [0.03, -0.03], "O3": [0.04, -0.04], "O5": [0.06, -0.06]}, "list_of_orders": [{"order": "spins opposed in none of the Cr–Fe pairs at 2.86 Å, all at 2.90 Å and none at 5.00 Å", "energy_meV_per_magnetic_atom": -2.3}, {"order": "spins opposed in none of the Cr–Fe pairs at 2.86 Å, all at 2.90 Å and all at 5.00 Å", "energy_meV_per_magnetic_atom": -1.0}, {"order": "parallel spins", "energy_meV_per_magnetic_atom": 0}, {"order": "the ground state's order (spins opposed in half of the Cr–Fe pairs at 2.86 Å, all at 2.90 Å and none at 5.00 Å)", "energy_meV_per_magnetic_atom": 0.7}, {"order": "spins opposed in all of the Cr–Fe pairs at 2.86 Å, all at 2.90 Å and none at 5.00 Å", "energy_meV_per_magnetic_atom": 12.6}, {"order": "Cr opposed to Fe (spins opposed in all of the Cr–Fe pairs at 2.86 Å, all at 2.90 Å and all at 5.00 Å)", "energy_meV_per_magnetic_atom": 13.0}]}, "structure": {"cell": {"a": 4.913, "b": 4.956, "c": 5.013, "alpha": 71.01, "beta": 79.56, "gamma": 61.85}, "sites": [["Li", "1a", 0, 0, 0], ["Li", "1a", 0.002, 0.5042, 0.5076], ["Li", "1a", 0.3189, 0.337, 0.0123], ["Li", "1a", 0.6732, 0.66, 0.0052], ["Fe", "1a", 0.3323, 0.8358, 0.5053], ["Cr", "1a", 0.6726, 0.1802, 0.5076], ["O", "1a", 0.0068, 0.776, 0.7315], ["O", "1a", 0.3565, 0.5739, 0.2873], ["O", "1a", 0.3582, 0.0614, 0.7299], ["O", "1a", 0.637, 0.929, 0.2852], ["O", "1a", 0.6576, 0.3947, 0.7433], ["O", "1a", 0.9808, 0.2323, 0.2659]], "relaxed_in": "r²SCAN+U (U = 2.5 eV on Fe and 1 eV on Cr)", "starting_structure": "a calculated one from the Open Quantum Materials Database"}, "ground_state": {"method": "r²SCAN+U", "program": "dft", "energy_above_hull_meV_per_atom": 50}, "notes_on_the_results": {"notes": ["By their coarse meshes of k-points, the list's energies can be several meV off.", "The crystal's relaxation began in space group C2 with 12 atoms in the primitive cell, and didn't keep that symmetry.", "Spins are opposed in half of the Cr–Fe pairs at 2.86 Å and in all at 2.90 Å. The spins form (011) layers 1.3 to 2.4 Å apart, two up and two down.", "This is the lowest state found from 18 collinear starts. The list's distances and energies, per Fe or Cr atom, are from rougher runs with fewer k-points, on the structure relaxed from parallel spins. With the two compared states relaxed and with the full k-points, this state lies 5.9 meV per Fe or Cr atom below parallel spins. The order that is lowest in the list has no final run to set against this one, so the pattern of the opposed spins is in doubt. The list leaves out further states, from +1.6 up.", "The electrons with a U may settle in several states, and this is the lowest that a search found in this cell. The orbitals with a U have less symmetry than the starting structure, and the atoms were free to follow."]}}